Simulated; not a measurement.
{"formula": "K2NaNiF6", "space_group": "I4/mmm", "property": "surface energy and band edges", "of": {"face": "(1 1 0)", "termination": "half a plane of K, with F at 0.14 Å beneath it as cut"}, "method": {"name": "r²SCAN+U (U = 2.4 eV on Ni) on a slab, with HSE06 for the band edges that are marked so", "program": "dft", "known_error": "Magnets with a gap are untested, and on ten faces of other crystals ionisation energies were on average 0.8 eV too low in r²SCAN and 0.4 eV off in HSE06, and up to 1.7 and 1.1 too low. No slab in those tests had a U."}, "notes": ["The slab was started in the crystal's magnetic order, and no other was tried at the face.", "The moments are sizes, for each element's outermost atoms, however deep those lie. Each is within a sphere whose radius is about 0.4 of its atom's shortest bond, so a change in that bond at the face changes the value by that alone.", "The cut leaves half of one plane on each side, and a face that ends in a whole plane can have very different values.", "The cut breaks 36.4 K–F (2.87 to 2.92 Å) and 6.1 Na–F (2.21 Å) bonds per nm², for the two new faces together.", "In the slab's middle, the orbitals that have a U started from the crystal's own filling. Near its faces they went on from a thinner slab's, which had started from that too. The free atoms were slightly shaken. The outer ions' other fillings weren't searched, and one may lie lower.", "The slab is bare and stoichiometric. A learned potential (PET-OMat) chose its cut and starting positions, from which r²SCAN+U relaxed it, with its middle held. A reconstruction may have been missed.", "The remaining notes are on the crystal's structure and ground state.", "In our tests on five chlorides and bromides, the gap in r²SCAN with a U was up to 1.5 eV too narrow. We have tested no fluoride, whose gap may be several eV too narrow.", "r²SCAN+U can choose the wrong magnetic order, or give one to a crystal that really has none.", "With a U, an order of the d orbitals can distort a crystal far more than it really does."], "caution": "Some of these results are doubtful; see the notes after them.", "structure": {"cell": {"a": 5.828, "c": 7.991}, "sites": [["K", "4d", 0, 0.5, 0.25], ["Na", "2a", 0, 0, 0], ["Ni", "2b", 0, 0, 0.5], ["F", "4e", 0, 0, 0.2771], ["F", "8h", 0.2675, 0.2675, 0]], "relaxed_in": "r²SCAN+U (U = 2.4 eV on Ni)", "starting_structure": "a calculated one from the Materials Project", "slab": {"atoms": 50, "thickness_A": 20.6, "surface_cell": {"a": 5.74, "b": 5.74, "gamma": 91.8}}}, "values": {"surface_energy_J_per_m2": 0.55, "ionisation_energy_eV": 5.52, "electron_affinity_eV": 4.53, "ionisation_energy_hse06_eV": 6.59, "electron_affinity_hse06_eV": 3.77, "tensile_surface_stress_averaged_over_directions_N_per_m": -0.8, "outer_atoms_move_out_from_slab_middle_A": {"K": -0.41}, "moment_within_spheres_of_topmost_atoms_μB": {"Ni": 0.91}, "their_moment_within_spheres_in_the_crystal_μB": {"Ni": 0.89}}, "ground_state": {"method": "r²SCAN+U", "program": "dft", "energy_above_hull_meV_per_atom": 0, "magnetic_order": "ferromagnetic", "kind_of_order_is_decided_in_this_method": false}, "notes_on_the_results": {"notes": ["In HSE06 the crystal and the slab may have their open shells in different states, so its band edges are less sure.", "Another cut of this face gives 0.45 J/m², as the mean of its two sides.", "The remaining notes are on the crystal's structure and ground state.", "The crystal's relaxation began in space group Fm-3m with 10 atoms in the primitive cell, and didn't keep that symmetry.", "The magnetic order is undecided, since the lowest states are too close to rank with confidence.", "The gap depends on the order: in r²SCAN+U and on the same k-points, another state, with opposed spins and no net moment, has a gap that is 0.23 eV wider."]}, "run_times": {"this_property": ["The learned potential PET-OMat, first guess at the structure, which DFT may not use (10 atoms): 9 s on 4 vCPUs (Intel Xeon).", "The learned potential PET-OMat, screening and relaxations of candidate slabs, 3 runs (at most 96 atoms): from 2.4 min (1 face) to 4.6 min (12 faces) on 16 vCPUs, summing to 10 min.", "r²SCAN+U single point, 14 runs (spin-polarised): from 17 s (30 atoms, 9 k-points, cell with vacuum) to 3.6 min (100 atoms, 15 k-points, cell with vacuum) on 16 vCPUs, summing to 16 min.", "r²SCAN+U single point, 2 runs (10 atoms, spin-polarised): 15 s (240 k-points) and 20 s (225 k-points) on 4 vCPUs (AMD EPYC).", "r²SCAN+U relaxation in a fixed cell, 11 runs (spin-polarised): from 29 s (10 atoms, 240 k-points, 5 steps) to 6.8 min (100 atoms, 12 k-points, cell with vacuum, 7 steps) on 16 vCPUs, summing to 29 min.", "r²SCAN+U single point with band energies, 4 runs (spin-polarised, cell with vacuum): from 2.5 min (50 atoms, 25 k-points, bands at 38 k-points) to 6.5 min (100 atoms, 15 k-points, bands at 22 k-points) on 16 vCPUs (AMD EPYC), summing to 16 min.", "r²SCAN+U single point with band energies, 2 runs (10 atoms, bands at 1 k-point, spin-polarised): 8 s (75 k-points) and 10 s (5×5×5 k-mesh) on 4 vCPUs (AMD EPYC).", "HSE06 single point with band energies (10 atoms, 75 k-points, bands at 1 k-point, spin-polarised): 16 s on 16 vCPUs (AMD EPYC).", "HSE06 single point, 3 runs (9 k-points, spin-polarised, cell with vacuum): from 23 min (30 atoms) to 70 min (40 atoms) on 16 vCPUs (AMD EPYC), summing to 2.2 h.", "HSE06 single point, unfinished (60 atoms, 6 k-points, spin-polarised, cell with vacuum): 5.0 h on 16 vCPUs (AMD EPYC).", "Together these used 135 vCPU-hours.", "These runs were for 4 cuts of its faces together."]}}